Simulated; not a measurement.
{"formula": "CdSbS2Cl", "space_group": "Pnma", "property": "electric field gradients and quadrupole couplings", "method": {"name": "r²SCAN", "program": "dft", "known_error": "In our tests on 74 crystals, 83 quadrupole couplings of various elements lay typically 10% from the measured ones, and within 25% four times in five, though small ones can be far off."}, "notes": ["The gradients are for atoms at rest. Vzz is the tensor's principal value of largest size. A coupling is the size of eQVzz/h, for the isotope's tabulated quadrupole moment Q (Stone, IAEA, INDC(NDS)-0833, 2021). A site's number counts its element's sites in the structure's order.", "Spin–orbit coupling is left out, which can move the gradients at and beside Sb. In our tests it moved some heavy elements' by next to nothing, and Bi's in Bi₂Se₃ by over half.", "The remaining notes are on the crystal's structure and ground state.", "The gap in r²SCAN is typically 20 to 30% too narrow, by our tests."], "structure": {"cell": {"a": 9.689, "b": 3.923, "c": 12.589}, "sites": [["Cd", "4c", -0.0029, 0.25, 0.2321], ["Sb", "4c", 0.316, 0.25, 0.9654], ["S", "4c", 0.0516, 0.25, 0.6104], ["S", "4c", 0.2392, 0.25, 0.3324], ["Cl", "4c", 0.431, 0.25, 0.6084]], "relaxed_in": "r²SCAN", "starting_structure": "a measured one from the Crystallography Open Database"}, "values": {"sites": {"Cd": {"Vzz_1e21_V_per_m2": -3.77, "asymmetry": 0.64}, "Sb": {"Vzz_1e21_V_per_m2": -23.2, "asymmetry": 0.04, "isotope": "121Sb", "quadrupole_coupling_size_MHz": 304, "highest_NQR_line_MHz": 91.2}, "S1": {"Vzz_1e21_V_per_m2": 9.06, "asymmetry": 0.22, "isotope": "33S", "quadrupole_coupling_size_MHz": 15.2, "highest_NQR_line_MHz": 7.66}, "S2": {"Vzz_1e21_V_per_m2": -6.54, "asymmetry": 0.33, "isotope": "33S", "quadrupole_coupling_size_MHz": 11.0, "highest_NQR_line_MHz": 5.59}, "Cl": {"Vzz_1e21_V_per_m2": -8.12, "asymmetry": 0.36, "Vzz_axis": "at 84° to its shortest bond (to Cd)", "isotope": "35Cl", "quadrupole_coupling_size_MHz": 16.0, "highest_NQR_line_MHz": 8.19}}}, "ground_state": {"method": "r²SCAN", "program": "dft", "energy_above_hull_meV_per_atom": 0, "magnetic_order": "none"}, "notes_on_the_results": {"notes": ["By Löwdin's projections, Cl's p orbital along the axis of Vzz holds 1.96 electrons, and the two across it 1.86 each on average. These counts move charge from anions to cations, so they compare only between sites with like neighbours, and to about 0.03 electron. In our tests an imbalance of under 0.2 electron followed the gradient poorly."]}, "run_times": {"this_property": ["r²SCAN single point with electric field gradients (20 atoms, 84 k-points): 29 s on 4 vCPUs (AMD EPYC).", "r²SCAN single point (20 atoms, 84 k-points): 48 s on 4 vCPUs (AMD EPYC).", "Together these used 5.1 vCPU-minutes."]}}